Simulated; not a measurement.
{"formula": "LiPuO2(PO4)", "space_group": "P-1", "property": "magnetic ordering temperature, exchange couplings and magnons", "method": {"name": "r²SCAN+U (U = 1 eV on Pu) fit to collinear orders' energies, with a classical Monte Carlo", "program": "The DFT code and UppASD 6.0.2", "known_error": "Our tests had too few crystals with such spins to give its error."}, "notes": ["These values belong to the calculated collinear order, which may well not be the real one, and another order would have others.", "The couplings are from the energies of collinear orders, with the relaxed crystal held. 19 runs were made, in cells of up to 36 atoms. The k-meshes have 20 to 40 points.", "The Curie–Weiss temperature is much rougher than an ordering temperature, and can have the wrong sign where couplings compete.", "With the same couplings, quantum spins S would have mean-field and Curie–Weiss temperatures (S + 1)/S times as large as these classical ones.", "With a U the couplings and magnons may still be too strong. Classical spins order too low, which can hide that in the temperature.", "An element's sites are numbered as they come in the structure.", "The remaining notes are on the crystal's structure and ground state.", "r²SCAN+U can choose the wrong magnetic order, or give one to a crystal that really has none."], "caution": "The crystal's structure or ground state is in some doubt; see the notes after the results.", "structure": {"cell": {"a": 4.926, "b": 5.061, "c": 9.973, "alpha": 90.07, "beta": 82.67, "gamma": 74.52}, "sites": [["Li", "2i", 0.0631, 0.5469, 0.2296], ["Pu", "1a", 0, 0, 0], ["Pu", "1h", 0.5, 0.5, 0.5], ["P", "2i", 0.4299, 0.9706, 0.2556], ["O", "2i", 0.1689, 0.5334, 0.5961], ["O", "2i", 0.2333, 0.6756, 0.0067], ["O", "2i", 0.2223, 0.1466, 0.1651], ["O", "2i", 0.2753, 0.1504, 0.8279], ["O", "2i", 0.3115, 0.734, 0.3129], ["O", "2i", 0.4538, 0.1505, 0.3736]], "relaxed_in": "r²SCAN+U (U = 1 eV on Pu)", "starting_structure": "a guess, made by putting other elements into another crystal's structure, and relaxing or resizing it with learned potentials"}, "values": {"curie_temperature_K": null}, "ground_state": {"method": "r²SCAN+U", "program": "dft", "energy_above_hull_meV_per_atom": 17, "magnetic_order": "ferromagnetic", "kind_of_order_is_decided_in_this_method": false}, "notes_on_the_results": {"notes": ["Because of the f moments of Pu, none of the figures below is given as a value.", "They are fitted to E = −Σ J e·e over pairs of unit vectors, so a positive J favours parallel spins. There are 10 couplings, out to 6.6 Å, which take in those of longer bonds. The fit misses the energies by 0.00 meV per spin, where those energies span 0.33 meV per spin. The spins are Pu1 2.0 and Pu2 2.0 μB, by the orders' net moments. Spin–orbit coupling is left out, and the functional describes the f moments of Pu badly, so what follows may be far from the truth. One of the orders lies 0.11 meV per spin below the calculated order.", "The chief couplings in meV, each with the first atom's number of such neighbours: Pu1–Pu1 +0.01 (2 at 4.93 Å), +0.04 (2 at 5.06 Å), −0.09 (2 at 6.05 Å); Pu2–Pu2 +0.05 (2 at 4.93 Å), +0.01 (2 at 5.06 Å), 0.00 (2 at 6.05 Å); Pu1–Pu2 −0.07 (2 at 5.55 Å), 0.00 (2 at 6.10 Å), +0.03 (2 at 6.13 Å), +0.03 (2 at 6.62 Å).", "All of one atom's couplings add up to: Pu1 −0.09, Pu2 +0.11 meV.", "Cooled in UppASD, the model ends in a spiral with a period of about 11 Å, 0.13 meV per spin below this order. That gain is 95.4% of the cooled state's energy. In that state the Pu1–Pu2 pairs at 5.55 Å that are parallel in this order have a mean cosine of −0.74, and the Pu1–Pu1 pairs at 6.05 Å that are parallel in this order have a mean cosine of −0.99.", "In a classical Monte Carlo (UppASD) the cooled state orders at 0.60 K, against 1.1 K in mean field. That state isn't the collinear order that was calculated. The Curie–Weiss temperature is +0.05 K for these classical spins.", "The remaining notes are on the crystal's structure and ground state.", "The ground state's moments on plutonium are the spins alone, without the orbital moments that spin–orbit coupling brings. The real moments on plutonium, and their order, may be quite different, or they may vanish.", "The magnetic order is undecided, since the lowest states are too close to rank with confidence.", "The gap depends on the order: in r²SCAN+U and on the same k-points, another state, with opposed spins and no net moment, has a gap that is 0.06 eV wider."]}, "run_times": {"this_property": ["r²SCAN+U single point, 19 runs (spin-polarised): from 21 s (18 atoms, 40 k-points) to 2.3 min (36 atoms, 24 k-points) on 16 vCPUs (Intel Xeon), summing to 26 min.", "UppASD, classical Heisenberg Monte Carlo temperature scan with the model's ground state (2 spins and 14 couplings per cell, supercells of some thousands of spins): 38 s on 16 vCPUs (Intel Xeon).", "Together these used 7.0 vCPU-hours."]}}